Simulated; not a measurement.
{"formula": "Sr2W3O10", "space_group": "C2/m", "property": "effective masses", "method": {"name": "r²SCAN+U without spin–orbit coupling or phonons, as the bare bands' conductivity masses, averaged over each edge's carriers at 300 K", "program": "The DFT code and BoltzTraP2 26.3.1", "known_error": "We have no test on magnets, whose masses depend strongly on the functional and the U."}, "notes": ["A carrier's mass is the harmonic mean over directions.", "The distance to the next band is the least at one k-point, among the states within 0.1 eV of the edge.", "Spin–orbit coupling on its heavy atoms can change the masses markedly.", "The moments are held in their order, which a real crystal may have lost at 300 K. Another order, even of nearly the same energy, can halve or double a heavy mass.", "Values are capped at 50 mₑ. A heavier mass is only rough, and the interpolation's noise can make it far too light.", "These masses can depend strongly on the U, and with the same U two codes differed by a quarter in one of our tests. Real carriers in such a crystal may hop as small polarons, which are left out.", "Coordinates of k are in the reciprocal axes of the conventional cell.", "The remaining notes are on the crystal's structure and ground state.", "The gap in r²SCAN+U may be too narrow, but a U on Mo or W can also open a gap in a crystal that is really a metal.", "The magnetic orders were compared without spin–orbit coupling, which is strong on W, and can change which is lowest.", "r²SCAN+U can choose the wrong magnetic order, or give one to a crystal that really has none.", "A U can give moments to a compound with one d electron that really has none, as it does the metal SrVO₃, and VO₂, whose ions really pair."], "caution": "Some of these results are doubtful; see the notes after them.", "structure": {"cell": {"a": 18.384, "b": 5.982, "c": 7.669, "beta": 113.24}, "sites": [["Sr", "4i", 0.1024, 0, 0.7175], ["Sr", "4i", 0.2042, 0, 0.3281], ["W", "4g", 0, 0.2495, 0], ["W", "4i", 0.3123, 0, 0.9637], ["W", "4i", 0.4154, 0, 0.5145], ["O", "4e", 0.25, 0.25, 0], ["O", "4h", 0, 0.2881, 0.5], ["O", "4i", 0.0194, 0, 0.1817], ["O", "4i", 0.2682, 0, 0.7126], ["O", "4i", 0.3715, 0, 0.2455], ["O", "4i", 0.4736, 0, 0.7961], ["O", "8j", 0.1071, 0.2598, 0.0299], ["O", "8j", 0.1453, 0.2656, 0.4829]], "relaxed_in": "r²SCAN+U (U = 3 eV on W)", "starting_structure": "a calculated one from the Alexandria database"}, "values": {"electron_mass_mₑ": 1.6, "electron_masses_by_direction_mₑ": {"at 2° from the normal to the bc plane": 0.92, "along b": 1.9, "at 2° from c": 4.5}, "electron_density_of_states_mass_mₑ": 2.2, "effective_density_of_conduction_states_at_300_K_per_cm3": 8e+19, "conduction_bottom_at": "zone-boundary point k = (1, 0, 0)", "distance_to_the_next_conduction_band_of_its_spin_eV": 0.14, "hole_mass_mₑ": 2.1, "hole_masses_by_direction_mₑ": {"along b": 0.72, "at 16° from c": 38, "at 16° from the normal to the bc plane": "over 50"}, "hole_density_of_states_mass_mₑ": 5.7, "effective_density_of_valence_states_at_300_K_per_cm3": 3.4e+20, "valence_top_at": "zone-boundary point k = (0.5, 0.5, 0)", "distance_to_the_next_valence_band_of_its_spin_eV": 0.67}, "ground_state": {"method": "r²SCAN+U", "program": "dft", "energy_above_hull_meV_per_atom": 86, "magnetic_order": "antiferromagnetic"}, "notes_on_the_results": {"notes": ["Holes, whose edge lies at the zone-boundary point k = (0.5, 0.5, 0): 0.72 mₑ along b, 38.1 at 16° from c and 100 at 16° from the normal to the bc plane, with a harmonic mean of 2.11. Their density-of-states mass, with all bands and valleys, is 5.69 mₑ. At the edge's own wavevector, the next band of its spin lies 0.78 eV lower. Among the states within 0.1 eV of the edge, that vertical distance falls to about 0.67 eV.", "HSE06 puts the valence top near k = (0, 0.46, 0.02), so the holes' masses may differ from these.", "The remaining notes are on the crystal's structure and ground state.", "A U works against bonds between atoms of Mo or W, and favours moments in their place. In this crystal, atoms of Mo or W have moments, and their polyhedra share edges or faces. Not all such neighbours really bond. But if these do, their moments, their couplings and the gap may be false, and a form with shorter bonds may be more stable. An oxide may also seem much more stable than it is: of 36 with such moments, the U lowered the energy above the hull in 28, and by over 100 meV per atom in 11."]}, "run_times": {"this_property": ["r²SCAN+U single point with band energies, 6 runs (30 atoms, 120 k-points, spin-polarised): from 44 s (bands at 1 k-point) to 5.2 min (bands at 320 k-points) on 16 vCPUs (AMD EPYC), summing to 21 min.", "BoltzTraP2, band interpolation and Boltzmann transport (30 atoms, 8 bands, 608 irreducible k-points): 11 s on 4 vCPUs (AMD EPYC).", "Together these used 5.7 vCPU-hours."]}}